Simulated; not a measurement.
{"formula": "CsNaPbCl6", "space_group": "P312", "property": "relaxed structure and formation energy", "method": {"name": "r²SCAN+rVV10", "program": "dft"}, "notes": ["A learned potential took the relaxation's first steps, and DFT finished it. No distortion of lower symmetry was looked for, except any that an order of spins or orbitals brings, so the crystal may be unstable against one.", "The values with spin–orbit coupling rest on a further run, with no atom moved. All the others leave it out. In our tests on four compounds of Pb, formation energies lay 0.12 eV per atom below measured enthalpies on average without the coupling, and 0.03 below with it.", "The hull is built from a list of measured and predicted phases of these elements, in the same method. Most of those were relaxed by a learned potential and then loosely by DFT, which in a few left the potential's cell as it was.", "Without spin–orbit coupling, which lowers free atoms of Tl, Pb, Bi and Po, the cohesive energy is too high.", "The formation energy is relative to bcc Cs, bcc Na, fcc Pb and Cl₂ molecules.", "Our list of phases has no other structure of this formula, so none was compared.", "The gap of a halide in r²SCAN+rVV10 is typically 25 to 35% too narrow, by our tests."], "values": {"formation_energy_eV_per_atom": -1.519, "energy_above_hull_meV_per_atom": 69, "cohesive_energy_eV_per_atom": 2.95, "band_gap_eV": 2.22, "gap_is_direct": false, "least_direct_gap_eV": 2.25, "density_g_per_cm3": 3.05, "volume_Å3_per_atom": 34.79, "magnetic_order": "none", "formation_energy_with_spin_orbit_eV_per_atom": -1.494, "band_gap_with_spin_orbit_eV": 2.23, "least_direct_gap_with_spin_orbit_eV": 2.25, "dimensions_of_bonding": 3, "is_polar": false, "nearest_neighbours_Å": {"Pb–Cl": 2.55, "Na–Cl": 2.76, "Cs–Cl": 3.43}, "neighbours": {"Cs": "6 Cl at 3.43 Å [CsCl₆ octahedron, angles 80 to 103°]", "Na": "6 Cl at 2.76 Å [NaCl₆ octahedron, angles 78 to 95°]", "Pb": "6 Cl at 2.55 Å [PbCl₆ octahedron, angles 86 to 95°]", "Cl": "1 Pb at 2.55 Å, 1 Na at 2.76 Å and 1 Cs at 3.43 Å"}, "shortest_distances_of_other_pairs_Å": {"Na–Pb": 3.99}, "lowest_mixture_of_other_formulas": [{"formula": "Cs2PbCl6", "space_group": "Fm-3m", "share_of_atoms": 0.5, "formation_energy_eV_per_atom": -1.689, "structure_is_from": "the Materials Project"}, {"formula": "NaCl", "space_group": "Fm-3m", "share_of_atoms": 0.222, "formation_energy_eV_per_atom": -2.147, "structure_is_from": "the Materials Project"}, {"formula": "PbCl2", "space_group": "Pnma", "share_of_atoms": 0.167, "formation_energy_eV_per_atom": -1.464, "structure_is_from": "the Materials Project"}, {"formula": "Cl2", "space_group": "Cmce", "share_of_atoms": 0.111, "formation_energy_eV_per_atom": -0.207, "structure_is_from": "the Materials Project"}], "energy_above_that_mixture_meV_per_atom": 69}, "structure": {"cell": {"a": 6.918, "c": 7.555}, "sites": [["Cs", "1a", 0, 0, 0], ["Na", "1d", "1/3", "2/3", 0.5], ["Pb", "1f", "2/3", "1/3", 0.5], ["Cl", "6l", 0.3792, 0.0235, 0.6963]], "relaxed_in": "r²SCAN+rVV10", "before_relaxation": {"source": "a calculated one from the Alexandria database", "space_group": "P312", "cell": {"a": 7.164, "c": 7.569}, "sites": [["Cs", "1a", 0, 0, 0], ["Na", "1d", "1/3", "2/3", 0.5], ["Pb", "1f", "2/3", "1/3", 0.5], ["Cl", "6l", 0.3876, 0.0277, 0.698]]}}, "notes_on_the_results": {"notes": ["Through its 6 Cl, Na shares edges with 3 Pb. Through its 6 Cl, Pb shares edges with 3 Na. That count leaves out Cs.", "No moments survive from a start with parallel spins.", "The band gap is indirect, from M to Γ. The least direct gap lies at Γ."], "on_the_method": {"known_error": "On compounds with a large volume per atom in our tests, it missed measured formation enthalpies by 0.06 eV per atom and volumes by 1.7% on average. Its competing phases and elements may have used any of our builds. Put on one zero, their energies agreed within 0.13 meV per atom in nine of ten, but about one magnetic run in fifty ended in another state."}}, "run_times": {"relaxation_and_ground_state": ["The learned potential PET-MAD, first guess at the structure, which DFT may not use (9 atoms): 11 s on 4 vCPUs (Intel Xeon).", "r²SCAN+rVV10 single point, 3 runs (9 atoms): from 11 s (3×3×3 k-mesh) to 13 s (150 k-points) on 4 vCPUs (Intel Xeon), summing to 37 s.", "r²SCAN+rVV10 relaxation (9 atoms, 48 k-points, 6 steps): 16 s on 4 vCPUs (Intel Xeon).", "r²SCAN+rVV10 single point with band energies, 2 runs (9 atoms, 48 k-points): 13 s (bands at 8 k-points) and 14 s (bands at 34 k-points) on 4 vCPUs (Intel Xeon).", "r²SCAN+rVV10+SOC single point with band energies (9 atoms, 3×3×3 k-mesh, bands at 9 k-points): 14 s on 16 vCPUs (Intel Xeon).", "Together these used 9.8 vCPU-minutes."]}}